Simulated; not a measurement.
{"formula": "Mg2Rh5P3", "space_group": "Cmc2_1", "property": "Bader charges", "method": {"name": "r²SCAN, with Bader's analysis of the density", "program": "our DFT code", "known_error": "In our tests on over 100 crystals, our DFT code's and VASP's mean charges of an element differed by 0.01 e in the median, and by about 0.3 e at most, in perchlorates, where our DFT code's match a calculation with all the electrons."}, "notes": ["Sites are numbered by element in the order of the structure's list, and are given only where an element's atoms differ by 0.05 e or more.", "A Bader charge is not an oxidation state: in a salt it's usually smaller, and in an alloy it also counts how the atoms share the space.", "Our own script averages the atoms' charges, and gives any maximum of the density on a bond between two like atoms of a non-metal or metalloid to those atoms.", "Electrons between the atoms, as in an electride, count as an atom's unless the density has a maximum there."], "values": {"mean_charges_e": {"Mg": 1.65, "Rh": -0.44, "P": -0.37}, "charges_of_unlike_sites_e": {"Rh1": -0.54, "Rh2": -0.32, "Rh3": -0.58, "Rh4": -0.15, "Rh5": -0.59, "P1": -0.46, "P2": -0.1, "P3": -0.56}, "mean_basin_volumes_Å3": {"Mg": 5.3, "Rh": 17.3, "P": 14.7}}, "structure": {"cell": {"a": 3.907, "b": 23.631, "c": 6.115}, "sites": [["Mg", "4a", 0, 0.0193, 0], ["Mg", "4a", 0, 0.3289, 0.0359], ["Rh", "4a", 0, 0.0934, 0.3707], ["Rh", "4a", 0, 0.1979, 0.8503], ["Rh", "4a", 0, 0.2216, 0.2958], ["Rh", "4a", 0, 0.3774, 0.5379], ["Rh", "4a", 0, 0.4463, 0.1636], ["P", "4a", 0, 0.1061, 0.7579], ["P", "4a", 0, 0.2806, 0.5934], ["P", "4a", 0, 0.4558, 0.7836]], "relaxed_in": "r²SCAN", "starting_structure": "a calculated one from the Alexandria database"}, "ground_state": {"method": "r²SCAN", "program": "our DFT code", "energy_above_hull_meV_per_atom": 78, "magnetic_order": "none"}, "run_times": {"this_property": ["Our DFT code, r²SCAN single point with Bader charges (20 atoms, 360 k-points): 47 s on 16 vCPUs (Intel Xeon)."]}}